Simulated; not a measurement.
{"formula": "Li2BeSiO4", "space_group": "Pc", "property": "lattice thermal conductivity", "of": {"temperature_K": 300}, "method": {"name": "the phonons' Boltzmann equation with three-phonon, four-phonon and isotope scattering, and wave-like tunnelling between branches, on forces from r²SCAN", "program": "The DFT code, phono3py 4.13 and FourPhonon 1.3, with our own scripts for the force constants", "known_error": "In our test of r²SCAN near 300 K on 44 crystals that are bonded in three dimensions, it lay typically 13% above single crystals' measured values and 50% above polycrystals', and one in ten was off by a factor of 2."}, "notes": ["The conductivity is a mean over directions, for the perfect lattice as it is at 0 K, whether or not that survives to this temperature.", "The force constants were fitted to the forces in 142 randomly displaced supercells, with Born charges found by perturbation theory with r²SCAN.", "The strongest bonds set the cubic forces' share, which says little of a loosely held atom.", "The carriers' medians are weighted by the heat that each mode carries, and that of the free path needn't be the product of the other two. These medians follow whichever modes still carry the heat, so more scattering can raise them.", "Branches are counted from the lowest at each wavevector.", "The phonons' mesh has 405 wavevectors, and a listed mode's share of the heat is that of all its equivalent wavevectors together. The modes nearest Γ also stand for the longer waves that the mesh misses, so their shares, and those of the lowest frequencies, depend on the mesh.", "Tunnelling between branches is in the conductivity, and is left out of the shares of the heat and of the medians.", "The grains' walls are taken to scatter every phonon. The values by axis within one grain include tunnelling.", "The crystal is taken as perfectly ordered, and any mixing of its elements on one kind of site, as in a solid solution, would usually lower the conductivity, and greatly if their masses differ widely.", "An element's sites are numbered in the order in which the structure lists them.", "Wavevectors q are in the reciprocal axes of the conventional cell.", "The remaining notes are on the crystal's structure and ground state.", "The gap in r²SCAN is typically 20 to 30% too narrow, by our tests."], "structure": {"cell": {"a": 4.691, "b": 4.933, "c": 7.675, "beta": 127.68}, "sites": [["Li", "2a", 0, 0.1649, 0], ["Li", "2a", 0.2525, 0.3243, 0.7523], ["Be", "2a", 0.5118, 0.1792, 0.5012], ["Si", "2a", 0.7609, 0.3209, 0.2501], ["O", "2a", 0.1371, 0.3006, 0.2805], ["O", "2a", 0.4536, 0.1423, 0.0341], ["O", "2a", 0.6398, 0.361, 0.7197], ["O", "2a", 0.8272, 0.1995, 0.4697]], "relaxed_in": "r²SCAN", "starting_structure": "a calculated one from the Materials Project"}, "values": {"conductivity_W_per_m_K": 27, "conductivity_by_axis_W_per_m_K": {"a": 28, "b": 26, "c": 28}, "isotopically_pure_conductivity_W_per_m_K": 28, "conductivity_in_100_nm_grains_W_per_m_K": 15, "conductivity_by_axis_within_one_100_nm_grain_W_per_m_K": {"a": 15, "b": 14, "c": 15}, "frequency_below_which_heat_is_carried_in_100_nm_grains_cm-1": {"50%": 149, "90%": 292}, "percent_of_heat_by_the_lowest_three_branches_in_100_nm_grains": 70, "lattice_thermal_diffusivity_mm2_per_s": 9.5, "isochoric_heat_capacity_MJ_per_m3_K": 2.88, "heat_carriers": {"median_free_path_nm": 81, "median_speed_km_per_s": 5.0, "median_lifetime_ps": 15, "percent_of_heat_capacity_that_carries_half_the_heat": 1.2}, "frequency_below_which_heat_is_carried_cm-1": {"50%": 114, "90%": 238}, "percent_of_heat_by_frequency_cm-1": {"0 to 50": 6, "50 to 100": 36, "100 to 150": 26, "150 to 200": 17, "200 to 250": 6, "250 to 300": 4, "300 to 350": 2, "over 350": 3}, "percent_of_heat_by_branch": {"1": 34, "2": 30, "3": 19, "4": 4, "5": 3, "6": 2, "7 to 48": 9}, "modes_that_carry_the_most_heat": [{"branch": 1, "at": "q = (1/9, 1/9, −1/45)", "equivalent_wavevectors": 4, "frequency_cm-1": 62, "speed_km_per_s": 5.6, "lifetime_ps": 48, "percent_of_heat": 2.5}, {"branch": 2, "at": "q = (0, 1/9, 0)", "equivalent_wavevectors": 2, "frequency_cm-1": 44, "speed_km_per_s": 5.8, "lifetime_ps": 84, "percent_of_heat": 2.3}, {"branch": 1, "at": "q = (1/9, 0, −1/45)", "equivalent_wavevectors": 2, "frequency_cm-1": 44, "speed_km_per_s": 4.9, "lifetime_ps": 90, "percent_of_heat": 2.2}, {"branch": 1, "at": "q = (1/9, 1/9, −2/9)", "equivalent_wavevectors": 4, "frequency_cm-1": 61, "speed_km_per_s": 5.2, "lifetime_ps": 45, "percent_of_heat": 2.1}, {"branch": 2, "at": "q = (0, 0, 1/5)", "equivalent_wavevectors": 2, "frequency_cm-1": 63, "speed_km_per_s": 5.8, "lifetime_ps": 54, "percent_of_heat": 1.9}, {"branch": 2, "at": "q = (0, 1/9, 1/5)", "equivalent_wavevectors": 4, "frequency_cm-1": 73, "speed_km_per_s": 5.4, "lifetime_ps": 37, "percent_of_heat": 1.9}, {"branch": 1, "at": "q = (1/9, 0, −2/9)", "equivalent_wavevectors": 2, "frequency_cm-1": 52, "speed_km_per_s": 5.3, "lifetime_ps": 60, "percent_of_heat": 1.8}, {"branch": 1, "at": "q = (0, 1/9, 0)", "equivalent_wavevectors": 2, "frequency_cm-1": 37, "speed_km_per_s": 5.0, "lifetime_ps": 87, "percent_of_heat": 1.7}], "heat_capacity_weighted_anharmonic_linewidth_percent_of_frequency": 0.68, "cubic_forces_at_classical_thermal_displacements_percent_of_harmonic": 15, "four_phonon_percent_of_heat_carrying_phonons_scattering": 3, "tunnelling_percent_of_conductivity": 2}, "ground_state": {"method": "r²SCAN", "program": "dft", "energy_above_hull_meV_per_atom": 0, "magnetic_order": "none"}, "notes_on_the_results": {"notes": ["The conductivity would be 4% higher without four-phonon scattering, and unchanged in the relaxation-time approximation.", "Our own correction for the longest sound waves, which phono3py's mesh samples poorly, gives 15% of the conductivity.", "By the fitted force constants, the lowest optical mode at Γ is 208 cm⁻¹, with 65% of its kinetic energy on O (28% on O4 and 24% on O2), 23% on Si and 10% on Li; and the lowest mode of the waves that double the cell, at q = (0, 0, 1/2), is 153 cm⁻¹, with 57% of its kinetic energy on O (17% on O2 and 15% on O1), 26% on Si and 10% on Li. A mode can be low because its atoms are heavy, so these shares needn't show which atom is held most loosely.", "A separate calculation of its harmonic spectrum, by frozen waves, found no imaginary mode at its own wavevectors."]}, "run_times": {"this_property": ["Drawing of randomly displaced supercells: 3 s on 4 vCPUs (Intel Xeon).", "r²SCAN single point, 74 runs: from 5 s to 15 s (both of those: 80 atoms, 6 k-points) on 16 vCPUs, summing to 10 min.", "r²SCAN single point, 72 runs: from 5 s (48 atoms, 6 k-points) to 49 s (80 atoms, 2×2×2 k-mesh) on 4 vCPUs, summing to 14 min.", "r²SCAN DFPT permittivity and Born charges with their ground state (16 atoms, 72 k-points, further k-points of its own for the field's response): 11 s on 4 vCPUs (AMD EPYC 9R45).", "phono3py and FourPhonon, phonon Boltzmann transport with three-phonon scattering and randomly sampled four-phonon processes, after a fit of force constants to given forces (16 atoms, 405 three-phonon q-points): 6.7 min on 16 vCPUs (AMD EPYC).", "Together these used 5.5 vCPU-hours."]}}